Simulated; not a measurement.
{"fragment": "Mo((CH3)3CN)2", "formula": "MoC8H18N2", "face": "Mo(110)", "about": "Part of a network of reactions for the thermal atomic layer deposition of Mo on itself. The slab was cut from the crystal at rev-vdW-DF2's lattice (a = 3.149 Å), and is 6.7 Å thick, with its lowest 50% of atoms held. In rev-vdW-DF2's tests of this slab with Cl, CO and an adatom, a finer k-mesh than the energies' moved an energy of adsorption by up to 0.03 eV (1.5%), a wider cell (where the site was the same) by 0.02 eV (0.8%), and more held layers by 0.02 eV (0.9%), where the percentages are of those energies' mean size. ", "method": "Plane-wave PAW DFT. rev-vdW-DF2 made the structures and vibrations, from starts that learned potentials proposed, and r²SCAN+rVV10, optB88-vdW and RPBE are single points on those structures. optB88-vdW is close kin to rev-vdW-DF2, so their agreement shows little, and RPBE has no dispersion, so it binds large fragments too weakly. A star marks what is adsorbed. Each fragment is alone in its cell on a clean face, where a film that grows is crowded and rough. Energies are electronic, with no zero-point energy unless they say so. The slab is Mo100, with its lowest 50 atoms held, in a cell of 1.75 nm² by 25 Å, with a dipole correction. Its k-mesh is 2×2 shifted for structures and 3×3 for energies, which are extrapolated from a Gaussian smearing of 0.2 eV. Each energy had a search for lower electronic states. rev-vdW-DF2's also tested for a magnet, and the other methods have spin only where it found one. Free molecules and solids were relaxed in rev-vdW-DF2 too, in cells and meshes of their own, and each method has one cutoff for them and the slab. Atoms count as bonded within 1.22 times the sum of their covalent radii plus 0.1 Å, and hollows of different stacking aren't told apart. Wavenumbers are with the slab held still, so by the reduced mass the stretch of a bond to one of its atoms is too low, by up to about half where that atom is much the lighter.", "search": "The learned potential PET-MAD relaxed 64 starts, which were made by docking it at random sites. It then tried 32 changes to the lowest. Another learned potential relaxed 96 more starts. DFT relaxed 4 of the proposed structures.", "known_errors": ["Against 9 binding energies of H, O and small molecules on Ru, Rh and Ir, derived from measurements, the mean absolute error was 0.33 eV (29% of the mean size) in rev-vdW-DF2, 0.49 (43%) in r²SCAN+rVV10, 0.33 (29%) in optB88-vdW and 0.29 (25%) in RPBE. In rev-vdW-DF2, all of them were too strong. RPBE's error is mostly that of NH₃ and two alkanes, which it binds too weakly or not at all. In rev-vdW-DF2, 7 differences between them of over 0.2 eV (0.61 on average) were 25% off, and 100% had the right sign. So rev-vdW-DF2 missed our pass mark (0.2 eV and 25%, with differences under 50% off and 85% right in sign). Trends between faces are barely tested. No measured case had a halogen, a precursor or a large ligand, or was on Mo or a compound.", "In all 26 whole reactions that were checked against tabulated enthalpies (of metal halides, carbonyls and RuO₄), all four methods put the way from the gaseous precursor to the film too far uphill, by a mean 1.6 to 1.9 eV a molecule (47% to 57% of the mean size). Their spread doesn't show this error, and how it's shared among the steps is unknown.", "A random 75 early fragments were searched again, about three times as hard and from another seed. In rev-vdW-DF2 that found a state over 0.1 eV lower (3% of a mean formation energy) in 6 of them, by at most 0.8 eV. The larger ones among them had had about 50 to 65 starts on PET-MAD, where later ones have 112."], "first_starts_that_became_something_else_on_PET-MAD": {"Mo((CH3)3CN)* + (CH3)3CN*": 3}, "formation_energy_eV": {"reaction": "Mo(solid) + 8 CH4(g) + 2 NH3(g) → Mo((CH3)3CN)2* + 10 H2(g)", "rev-vdW-DF2": 2.88, "r²SCAN+rVV10": 3.32, "optB88-vdW": 2.72, "RPBE": 6.87, "range": "4.15 eV, 105% of their mean size (0.60 eV without RPBE)", "signs": "agree"}, "in_rev-vdW-DF2": {"bonded": "Mo to 4 Mo; N to 3 Mo (×2)", "bonds_to_the_slab_Å": {"Mo1–Mo(s)": [2.43, 2.47, 2.86, 2.9], "N15–Mo(s)": [2.14, 2.22, 2.32], "N29–Mo(s)": [2.06, 2.13, 2.14]}, "own_bonds_Å": {"C2–C6": 1.53, "Mo1–C7": 2.62, "C6–C7": 1.54, "C6–C11": 1.53, "Mo1–N15": 2.15, "C6–N15": 1.52, "C16–C20": 1.53, "C20–C21": 1.53, "Mo1–C25": 2.53, "C20–C25": 1.54, "Mo1–H27": 2.17, "Mo1–H28": 2.13, "C20–N29": 1.48}, "bader_charge_e": -1.57, "bader_charges_e": {"Mo1": 0.39, "C2": 0.01, "C6": 0.31, "C7": -0.06, "C11": -0.03, "N15": -1.23, "C16": 0.0, "C20": 0.36, "C21": 0.01, "C25": -0.08, "N29": -1.21}, "work_function_eV": {"clean": 4.84, "with_it": 3.7}, "d_band_centre_of_the_bonded_atoms_when_clean_eV": -0.2, "largest_move_of_a_slab_atom_Å": 0.17, "wavenumbers_cm-1": "55 69 79 85 98 123 133 159 198 214 217 224 228 253 258 266 273 291 304 311 331 368 371 379 448 468 486 495 518 536 556 743 773 826 874 882 895 906 917 923 965 983 985 990 1046 1127 1139 1185 1185 1202 1229 1259 1311 1324 1337 1358 1360 1376 1401 1413 1415 1421 1422 1431 1434 1435 1445 1451 1504 2596 2744 2763 2805 2901 2906 2908 2916 2934 2972 2978 2982 2984 2987 2990 2992 2998 3001", "poses_and_their_eV_above_it_on_the_structures_mesh": [["Mo to 4 Mo; N to 3 Mo (×2)", 0.0], ["Mo to 4 Mo; N to 3 Mo (×2)", 0.1], ["Mo to 4 Mo; N to 3 Mo (×2)", 0.35]], "structure_Å": "Mo1 0.00 0.00 1.91; C2 -0.55 -3.47 3.38; H3 -0.65 -4.36 2.74; H4 -0.43 -3.80 4.42; H5 -1.48 -2.89 3.29; C6 0.65 -2.62 2.95; C7 0.83 -1.45 3.93; H8 1.23 -1.81 4.89; H9 1.58 -0.71 3.56; H10 -0.13 -0.96 4.18; C11 1.94 -3.45 2.98; H12 2.11 -3.89 3.97; H13 2.82 -2.83 2.72; H14 1.86 -4.31 2.27; N15 0.43 -2.08 1.54; C16 -0.84 4.41 3.35; H17 -1.38 5.29 2.95; H18 0.20 4.45 2.98; H19 -0.83 4.47 4.45; C20 -1.53 3.12 2.88; C21 -2.96 3.07 3.44; H22 -3.48 2.15 3.11; H23 -2.95 3.09 4.54; H24 -3.55 3.93 3.08; C25 -0.74 1.91 3.40; H26 -0.50 1.97 4.47; H27 -1.38 1.00 3.24; H28 0.24 1.90 2.85; N29 -1.56 3.04 1.40; Mo(s) -1.04 -1.29 0.08; Mo(s) -1.84 1.32 0.16; Mo(s) 1.83 -1.33 0.10; Mo(s) 0.93 1.25 0.04; Mo(s) -0.02 -3.79 0.05; Mo(s) -2.86 3.91 0.05; Mo(s) -0.08 3.82 0.08"}, "notes_on_the_results": {"doubts": ["It has a ligand that touches its Mo only by another atom than the usual N, which is 3.46 Å away."]}, "run_times": ["a search for a fragment's poses with the learned potential PET-MAD (129 atoms): 545 s on 16 vCPUs (AMD EPYC).", "relaxations with a learned potential, and not DFT (129 atoms): 29 s on one shared H100.", "rev-vdW-DF2 relaxation of a slab, 5 runs (100 to 129 atoms): 112 to 615 s each on 16 vCPUs (AMD EPYC).", "rev-vdW-DF2 single point on a slab, with a search for lower electronic states, 3 runs (100 to 129 atoms): 64 to 610 s each on 16 vCPUs (AMD EPYC).", "r²SCAN+rVV10 single point on a slab, with a search for lower electronic states, 2 runs (100 to 129 atoms): 253 to 269 s each on 16 vCPUs (AMD EPYC).", "optB88-vdW single point on a slab, with a search for lower electronic states, 2 runs (100 to 129 atoms): 78 to 102 s each on 16 vCPUs (AMD EPYC).", "RPBE single point on a slab, with a search for lower electronic states, 2 runs (100 to 129 atoms): 63 to 76 s each on 16 vCPUs (AMD EPYC).", "rev-vdW-DF2 force constants of an adsorbate by finite differences in the DFT code, 5 runs (129 atoms): 918 to 1,897 s each on 16 vCPUs (AMD EPYC)."]}